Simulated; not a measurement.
{"formula": "SrLa5Sn3", "space_group": "P6_3/mcm", "property": "plasma frequency and Fermi velocity", "method": {"name": "r²SCAN", "program": "The DFT code and BoltzTraP2 26.3.1", "known_error": "In our tests on 28 metals, its plasma frequencies missed the measured ones by 13% in the median and were mostly too high, most of all in the magnets Fe and FeSn, at 1.7 and 2.6 times the measured."}, "notes": ["BoltzTraP2 interpolated the bands from 1425 irreducible k-points. The sums over the Fermi surface are at 300 K, without spin–orbit coupling. The plasma frequency is Drude's, unscreened. All electrons are taken to have one mean free path λ, which isn't calculated. Correlations that make electrons heavier are left out.", "These are the figures of the magnetic order that is given, and can change much with that order.", "The remaining notes are on the crystal's structure and ground state.", "r²SCAN can give a metal moments that are too large, or that the real one lacks, and can choose the wrong order."], "structure": {"cell": {"a": 9.868, "c": 7.027}, "sites": [["Sr", "2b", 0, 0, 0], ["La", "4d", "1/3", "2/3", 0], ["La", "6g", 0.3391, 0, 0.25], ["Sn", "6g", 0.6695, 0, 0.25]], "relaxed_in": "r²SCAN", "starting_structure": "a calculated one from the Alexandria database"}, "values": {"plasma_frequency_eV": 2.26, "rms_fermi_velocity_1e5_m_per_s": 3.48, "resistivity_times_mean_free_path_1e-16_ohm_m2": 35.5, "lowest_plasma_frequency_eV": 1.64, "highest_plasma_frequency_eV": 3.15, "resistivity_times_mean_free_path_along_best_axis_1e-16_ohm_m2": 18.8, "resistivity_times_mean_free_path_along_worst_axis_1e-16_ohm_m2": 63.9, "spin_polarisation_of_current_percent": -19}, "ground_state": {"method": "r²SCAN", "program": "dft", "energy_above_hull_meV_per_atom": 25, "magnetic_order": "ferromagnetic"}, "notes_on_the_results": {"notes": ["The plasma frequency is 1.64 eV in the ab plane and 3.15 along c, with a root mean square of 2.26.", "The resistivity times λ is 63.9 × 10⁻¹⁶ Ω m² in the ab plane and 18.8 along c, with a harmonic mean of 35.5.", "The mean plasma frequency is 1.44 eV for the majority spin and 1.74 eV for the minority spin, which add in squares. In these sums the two spins have 0.19 and 0.34 states per eV and atom, with root-mean-square velocities of 3.67 and 3.37 × 10⁵ m/s. With one relaxation time, the current's spin polarisation is 19%, in favour of the minority spin."]}, "run_times": {"this_property": ["r²SCAN single point with band energies, 13 runs (18 atoms, 175 k-points, spin-polarised): from 59 s (bands at 48 k-points) to 3.4 min (bands at 475 k-points) on 16 vCPUs (AMD EPYC), summing to 32 min.", "BoltzTraP2, band interpolation and Boltzmann transport, 6 runs (18 atoms): from 4 s (23 bands, 20 irreducible k-points) to 34 s (24 bands, 1,425 irreducible k-points) on 4 vCPUs (AMD EPYC), summing to 65 s.", "Together these used 8.5 vCPU-hours."]}}